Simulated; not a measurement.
{"formula": "LiICl6", "space_group": "C2/m", "property": "relaxed structure and formation energy", "method": {"name": "r²SCAN+rVV10", "program": "dft", "known_error": "On layered crystals in our tests, it missed measured formation enthalpies by 0.08 eV per atom and volumes by 1.9% on average. Its competing phases and elements may have used any of our builds. Put on one zero, their energies agreed within 0.13 meV per atom in nine of ten, but about one magnetic run in fifty ended in another state."}, "notes": ["The values with spin–orbit coupling rest on a further run, with no atom moved. All the others leave it out.", "The hull is built from a list of measured and predicted phases of these elements, in the same method. Most of those were relaxed by a learned potential and then loosely by DFT, which in a few left the potential's cell as it was.", "A label such as Cl1 counts that element's sites, in the structure's order.", "The formation energy is relative to bcc Li, solid I₂ and Cl₂ molecules.", "Our list of phases has no other structure of this formula, so none was compared.", "The gap of a halide in r²SCAN+rVV10 is typically 25 to 35% too narrow, by our tests.", "With spin–orbit coupling a gap in r²SCAN+rVV10 is usually too narrow, so it needn't be nearer the real one than the gap without."], "caution": "Some of these results are doubtful; see the notes after them.", "structure": {"cell": {"a": 6.364, "b": 10.777, "c": 7.2, "beta": 124.8}, "sites": [["Li", "2a", 0, 0, 0], ["I", "2c", 0, 0, 0.5], ["Cl", "4i", 0.472, 0, 0.7346], ["Cl", "8j", 0.0046, 0.1606, 0.7543]], "relaxed_in": "r²SCAN+rVV10", "before_relaxation": {"source": "a calculated one from the Alexandria database", "space_group": "C2/m", "cell": {"a": 7.364, "b": 11.948, "c": 7.217, "beta": 120.59}, "sites": [["Li", "2a", 0, 0, 0], ["I", "2c", 0, 0, 0.5], ["Cl", "4i", 0.3886, 0, 0.6932], ["Cl", "8j", 0.0065, 0.1449, 0.7592]]}}, "values": {"formation_energy_eV_per_atom": -0.714, "energy_above_hull_meV_per_atom": 46, "cohesive_energy_eV_per_atom": 2.08, "band_gap_eV": 2.27, "gap_is_direct": false, "least_direct_gap_eV": 2.58, "density_g_per_cm3": 2.84, "volume_Å3_per_atom": 25.34, "magnetic_order": "none", "formation_energy_with_spin_orbit_eV_per_atom": -0.707, "band_gap_with_spin_orbit_eV": 2.12, "least_direct_gap_with_spin_orbit_eV": 2.29, "dimensions_of_bonding": 2, "is_polar": false, "nearest_neighbours_Å": {"I–Cl": 2.47, "Li–Cl": 2.49}, "neighbours": {"Li": "6 Cl (4 at 2.49 and 2 at 2.76 Å) [LiCl₆ octahedron, uneven bonds]", "I": "6 Cl (2 at 2.47 and 4 at 2.51 Å) [ICl₆ octahedron]", "Cl1": "1 I at 2.47 Å and 1 Li at 2.76 Å", "Cl2": "1 Li at 2.49 Å and 1 I at 2.51 Å"}, "lowest_mixture_of_other_formulas": [{"formula": "ICl3", "space_group": "P-1", "share_of_atoms": 0.5, "formation_energy_eV_per_atom": -0.355, "structure_is_from": "the Materials Project"}, {"formula": "Cl2", "space_group": "Cmce", "share_of_atoms": 0.25, "formation_energy_eV_per_atom": -0.207, "structure_is_from": "the Materials Project"}, {"formula": "LiCl", "space_group": "Fm-3m", "share_of_atoms": 0.25, "formation_energy_eV_per_atom": -2.126, "structure_is_from": "the Materials Project"}], "energy_above_that_mixture_meV_per_atom": 46}, "notes_on_the_results": {"notes": ["DFT reaches this structure both by itself and after a learned potential has taken the relaxation's first steps. No distortion of lower symmetry was looked for, except any that an order of spins or orbitals brings, so the crystal may be unstable against one.", "The crystal's relaxation moved far from the starting structure.", "Through its 6 Cl, Li shares edges with 2 I, and corners with 2 I. Through its 6 Cl, I shares edges with 2 Li, and corners with 2 Li.", "The strongest bonds, judged by their lengths, form layers, and the shortest contact between those is Cl–Cl at 3.66 Å.", "No moments survive from a start with parallel spins.", "The band gap is indirect, from the zone-boundary point k = (0, 0, 0.5) to the zone-boundary point k = (0.5, 0.5, 0). The least direct gap lies at the zone-boundary point k = (0, 0, 0.5). Here k is in the reciprocal axes of the conventional cell."]}, "run_times": {"relaxation_and_ground_state": ["The learned potential PET-MAD, first guess at the structure, which DFT may not use (8 atoms): 12 s on 4 vCPUs (AMD EPYC).", "r²SCAN+rVV10 single point, 3 runs (8 atoms): from 3 s (36 k-points) to 10 s (40 k-points, spin-polarised) on 4 vCPUs, summing to 18 s.", "r²SCAN+rVV10 relaxation, 3 runs (8 atoms): from 6 s (3×3×3 k-mesh, 7 steps) to 11 s (32 k-points, 5 steps) on 4 vCPUs, summing to 24 s.", "r²SCAN+rVV10 relaxation (8 atoms, 216 k-points, 2 steps): 4 s on 16 vCPUs (AMD EPYC).", "r²SCAN+rVV10 single point with band energies (8 atoms, 60 k-points, bands at 86 k-points): 5 s on 16 vCPUs (Intel Xeon).", "r²SCAN+rVV10 single point with band energies, 4 runs (8 atoms, 60 k-points): from 4 s to 5 s (both of those: bands at 11 k-points) on 4 vCPUs (AMD EPYC), summing to 18 s.", "r²SCAN+rVV10+SOC single point with band energies, 2 runs (8 atoms, 36 k-points): 5 s (bands at 12 k-points) and 8 s (with a search for the band edges over many further k-points) on 16 vCPUs (Intel Xeon).", "Together these used 11 vCPU-minutes."]}}